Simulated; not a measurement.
{"formula": "SrC4O4·3H2O", "space_group": "P-1", "property": "one free layer's structure and bands, and the energy to peel it off the crystal", "method": {"name": "r²SCAN+rVV10, with HSE06 for the gap that is marked so", "program": "dft", "known_error": "In our tests its exfoliation energies lay within the wide scatter of measurements for three crystals and 35% under the one measurement for a fourth, the gaps of 11 monolayers were on average a fifth narrower than tunnelling spectra give on a substrate (which itself narrows them), and the ionisation energies of three dichalcogenides were within 0.15 eV of the usual values on a substrate, so that with the narrow gaps their affinities came out 0.4 to 0.6 eV too large, while wide-gap BN's ionisation energy was 1.5 eV too small. Those tests were all without HSE06."}, "notes": ["Energies are for each Å² that the layer has in the crystal.", "The layers touch through hydrogen atoms and may be held by hydrogen bonds, which hold none of the crystals in our tests.", "Here k is in the reciprocal vectors of the layer's cell.", "The layer's values leave out spin–orbit coupling.", "The shortest contact between the crystal's layers is H–O.", "The layer was relaxed with about 14 Å of vacuum between its images, keeping its symmetry, and wasn't tested for distortions or unstable vibrations. Its cell is converged to about 0.3% by its stress, with any steps made between relaxations in fixed cells.", "The space group and the ground state are the bulk crystal's, as are the sizes of the errors in the later notes, though their warnings about the method hold for the layer too.", "The remaining notes are on the crystal's structure and ground state.", "The gap in r²SCAN+rVV10 is typically 20 to 30% too narrow, by our tests."], "caution": "Some of these results are doubtful; see the notes after them.", "structure": {"free_layer": {"layer_group_in_its_standard_setting": "p-1", "cell": {"a": 7.678, "b": 7.956, "gamma": 121.05}, "columns": ["element", "x", "y", "height_Å"], "atoms": [["Sr", 0.793, 0.6996, -0.373], ["Sr", 0.207, 0.3004, 0.373], ["H", 0.8571, 0.6108, -3.42], ["H", 0.0713, 0.7385, -2.79], ["H", 0.1339, 0.4736, -2.259], ["H", 0.1547, 0.0343, -2.147], ["H", 0.9379, 0.0142, -2.001], ["H", 0.1924, 0.6139, -1.067], ["H", 0.8076, 0.3861, 1.067], ["H", 0.0621, 0.9858, 2.001], ["H", 0.8453, 0.9657, 2.147], ["H", 0.8661, 0.5264, 2.259], ["H", 0.9287, 0.2615, 2.79], ["H", 0.1429, 0.3892, 3.42], ["C", 0.4603, 0.0403, -2.144], ["C", 0.6221, 0.9998, -1.776], ["C", 0.5537, 0.2121, -1.251], ["C", 0.7086, 0.1681, -0.857], ["C", 0.2914, 0.8319, 0.857], ["C", 0.4463, 0.788, 1.251], ["C", 0.3779, 0.0002, 1.776], ["C", 0.5397, 0.9597, 2.144], ["O", 0.3048, 0.9628, -2.858], ["O", 0.9315, 0.632, -2.602], ["O", 0.6704, 0.8767, -2.071], ["O", 0.0653, 0.0538, -1.533], ["O", 0.2261, 0.5242, -1.514], ["O", 0.5151, 0.3425, -0.928], ["O", 0.8505, 0.2386, -0.019], ["O", 0.1495, 0.7614, 0.019], ["O", 0.4849, 0.6575, 0.928], ["O", 0.7739, 0.4758, 1.514], ["O", 0.9347, 0.9462, 1.533], ["O", 0.3296, 0.1233, 2.071], ["O", 0.0685, 0.368, 2.602], ["O", 0.6952, 0.0372, 2.858]], "relaxed_in": "r²SCAN+rVV10"}, "bulk_crystal": {"cell": {"a": 6.571, "b": 7.973, "c": 8.1, "alpha": 117.95, "beta": 95.48, "gamma": 104.98}, "sites": [["Sr", "2i", 0.0623, 0.2204, 0.3065], ["H", "2i", 0.207, 0.9134, 0.4705], ["H", "2i", 0.3147, 0.9342, 0.0548], ["H", "2i", 0.3535, 0.1058, 0.0073], ["H", "2i", 0.3694, 0.0465, 0.6779], ["H", "2i", 0.4796, 0.8018, 0.5415], ["H", "2i", 0.4931, 0.6099, 0.3769], ["C", "2i", 0.102, 0.3126, 0.8317], ["C", "2i", 0.1734, 0.4826, 0.7977], ["C", "2i", 0.2397, 0.444, 0.031], ["C", "2i", 0.3151, 0.609, 0.9937], ["O", "2i", 0.0256, 0.866, 0.2644], ["O", "2i", 0.128, 0.5107, 0.6611], ["O", "2i", 0.2395, 0.0113, 0.0228], ["O", "2i", 0.2714, 0.4233, 0.1737], ["O", "2i", 0.2739, 0.9086, 0.5814], ["O", "2i", 0.4168, 0.2695, 0.5006], ["O", "2i", 0.4448, 0.7889, 0.0906]], "relaxed_in": "r²SCAN+rVV10", "starting_structure": "a calculated one from the Materials Cloud three-dimensional crystals database, as copied in the data set Massive Atomic Diversity"}}, "values": {"exfoliation_energy_meV_per_Å2": null, "exfoliation_energy_without_relaxing_the_layer_meV_per_Å2": 59.7, "layer_band_gap_eV": null, "layer_spacing_in_the_crystal_Å": 6.14, "shortest_contact_between_layers_Å": 1.75}, "ground_state": {"method": "r²SCAN+rVV10", "program": "dft", "energy_above_hull_meV_per_atom": 165, "magnetic_order": "none"}, "notes_on_the_results": {"notes": ["As the free layer relaxes it breaks or forms bonds (H–Sr goes from 3.17 to 2.70 Å), so it's no longer the crystal's layer. So the relaxed layer's figures are unreliable, and none is given as a value. Its structure is given as its runs left it.", "The layer changes its shape when it's freed, with atoms moving by up to 0.9 Å.", "The layer's gap comes out indirect, with its valence top at k = (0.5, −0.5) and its conduction bottom at k = (0.5, 0), but by under 0.1 eV, too little for the method to settle.", "In HSE06, by the DFT code, at the same positions and without spin–orbit coupling, the layer's gap is 4.20 eV, direct or nearly so. The crystal's gap in HSE06 is 3.87 eV.", "The remaining notes are on the crystal's structure and ground state.", "Another structure of this formula, in space group P2_1, lies 45 meV per atom below the crystal."]}, "run_times": {"this_property": ["r²SCAN+rVV10 single point, 13 runs (36 atoms): from 8 s to 10 s (both of those: 45 k-points) on 16 vCPUs, summing to 1.9 min.", "r²SCAN+rVV10 relaxation in a fixed cell, 12 runs (36 atoms): from 11 s (9 k-points, cell with vacuum, 8 steps) to 25 s (45 k-points, 13 steps) on 16 vCPUs (AMD EPYC), summing to 3.8 min.", "r²SCAN+rVV10 single point with band energies, 2 runs (36 atoms, 9 k-points, cell with vacuum): 20 s (bands at 28 k-points) and 36 s (bands at 58 k-points) on 16 vCPUs (AMD EPYC).", "HSE06 single point with band energies (36 atoms, 9 k-points, bands at 2 k-points, cell with vacuum): 26 s on 32 vCPUs (AMD EPYC).", "HSE06 single point with band energies (36 atoms, 36 k-points, bands at 3 k-points): 32 s on 16 vCPUs (AMD EPYC).", "Together these used 2.1 vCPU-hours."]}}